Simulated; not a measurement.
{"material": "amorphous Si₀.₈Ti₀.₂O₂ on 4H-SiC", "family": "amorphous insulators on GaN and silicon carbide", "design": {"channel": "4H-SiC", "host": "Si", "guest": "Ti", "share": 0.2, "nitrogen": 0}, "what": "one periodic stack of amorphous Si₀.₈Ti₀.₂O₂ and 4H-SiC(0001), with two interfaces", "formula": "Ti7C120H24O82Si148", "method": "Quenched from the melt with the learned potential PET-MAD, and partly relaxed in r²SCAN with the channel's inner planes held. The barriers use this stack's line-up, HSE06 edges for the channel, and dielectric-dependent PBE0 edges for the vibrating glass. The channel is two mirrored halves, whose backs are capped with hydrogen and face each other across a gap.", "check_against_measurements": {"summary": "Barriers for holes were compared with 18 photoemission values from three groups, mostly of simple oxides on GaN. A change of insulator within one group's values was 0.63 eV off, against 1.03 eV for predicting no change, but among the metal oxides alone it was hardly better than predicting no change. Barriers for electrons failed the same check (1.6 eV off, no better than no change), and oxynitrides, the interface's own dipole and the other properties are unchecked.", "properties": {"barrier for holes": {"bar": "missed, with an error in a change of 0.63 eV, where 0.5 was allowed and predicting no change gives 1.03", "least_change_taken_as_resolved": "0.65 eV"}}, "failed": {"barrier for electrons": "an error in a change of 1.63 eV, against a bar of 0.50 and 1.60 for predicting no change"}}, "known_limit": "Against 12 measured cases on GaN and SiC, ten of this method's conduction edges were within about 0.8 eV, as often high as low. MgO's was about 3 eV too low, and that of an oxide of Al and Ti 1.5 eV too high. So a change in the barrier for electrons between insulators was no better than predicting none.", "caveats": ["By our own rule, a cell is partly crystallised if its cations' strongest Bragg peak is over half a perfect crystal's. Glassy ones have 0.15 to 0.4 of it, and some lie between.", "The hybrid's gaps of these glasses can miss those of real films by about 2 eV either way. Silica's is 9.9 eV against a measured 8.9 (Afanas'ev and Stesmans, 2000), and MgO's barriers on GaN are 2.3 eV for holes and 0.1 for electrons, against a measured 1.2 and 2.8 (Supardan and colleagues, 2019)."], "against_photoemission": "This very pair wasn't compared. In the check's SiO₂ on 4H-SiC, the insulator's conduction edge over the channel's valence edge is 0.13 eV above one group's measured value, and the barrier for holes is 0.88 eV above one group's measured value. This design may miss by another amount.", "quench_ps": 13.8, "partly_crystallised": false, "strongest_bragg_peak_of_the_cations": 0.239, "barriers_ev": {"electrons": 2.437, "holes": 2.183}, "r2scan_gap_at_one_k_point_ev": 1.165, "largest_force_left_ev_angstrom": 0.083, "structure_from_learned_potential": {"lattice_angstrom": [[9.228, 5.328, 0.0], [-9.228, 5.328, 0.0], [0.0, 0.0, 45.155]], "sites_fractional": [["Si", 0.9965, 0.4961, 0.608], ["Si", 0.1657, 0.8308, 0.6066], ["Si", 0.0085, 0.0067, 0.6084], ["Si", 0.166, 0.3381, 0.6046], ["Si", 0.3352, 0.6719, 0.6064], ["Si", 0.3358, 0.1657, 0.6058], ["Si", 0.4888, 0.4944, 0.6087], ["Si", 0.6682, 0.8399, 0.6088], ["Si", 0.5069, 0.0057, 0.6082], ["Si", 0.662, 0.3363, 0.6055], ["Si", 0.8311, 0.672, 0.6092], ["Si", 0.8377, 0.1698, 0.6065], ["C", 0.1636, 0.6636, 0.5935], ["C", 0.3357, 0.9985, 0.5934], ["C", 0.1701, 0.1704, 0.5928], ["C", 0.333, 0.5044, 0.5923], ["C", 0.5028, 0.8385, 0.5934], ["C", 0.4958, 0.3348, 0.592], ["C", 0.661, 0.6659, 0.5958], ["C", 0.8383, 0.0023, 0.5942], ["C", 0.67, 0.1708, 0.593], ["C", 0.8334, 0.5046, 0.5945], ["C", 0.9999, 0.8358, 0.594], ["C", 0.9991, 0.335, 0.5919], ["Si", 0.1657, 0.6656, 0.5513], ["Si", 0.3341, 0.9995, 0.5513], ["Si", 0.1671, 0.1669, 0.551], ["Si", 0.3339, 0.5011, 0.5508], ["Si", 0.5007, 0.8346, 0.5515], ["Si", 0.4988, 0.3338, 0.5507], ["Si", 0.6652, 0.6662, 0.5524], ["Si", 0.8344, 0.0002, 0.5517], ["Si", 0.6671, 0.167, 0.5512], ["Si", 0.8338, 0.5014, 0.5518], ["Si", 0.9995, 0.8337, 0.5517], ["Si", 0.9995, 0.3338, 0.5506], ["C", 0.1667, 0.5, 0.5373], ["C", 0.3333, 0.8333, 0.5373], ["C", 0.1667, 1.0, 0.5373], ["C", 0.3333, 0.3333, 0.5373], ["C", 0.5, 0.6667, 0.5373], ["C", 0.5, 0.1667, 0.5373], ["C", 0.6667, 0.5, 0.5373], ["C", 0.8333, 0.8333, 0.5373], ["C", 0.6667, 1.0, 0.5373], ["C", 0.8333, 0.3333, 0.5373], ["C", 0.0, 0.6667, 0.5373], ["C", 0.0, 0.1667, 0.5373], ["Si", 0.1667, 0.5, 0.4954], ["Si", 0.3333, 0.8333, 0.4954], ["Si", 0.1667, 1.0, 0.4954], ["Si", 0.3333, 0.3333, 0.4954], ["Si", 0.5, 0.6667, 0.4954], ["Si", 0.5, 0.1667, 0.4954], ["Si", 0.6667, 0.5, 0.4954], ["Si", 0.8333, 0.8333, 0.4954], ["Si", 0.6667, 1.0, 0.4954], ["Si", 0.8333, 0.3333, 0.4954], ["Si", 0.0, 0.6667, 0.4954], ["Si", 0.0, 0.1667, 0.4954], ["C", 0.1667, 0.6667, 0.4814], ["C", 0.3333, 0.0, 0.4814], ["C", 0.1667, 0.1667, 0.4814], ["C", 0.3333, 0.5, 0.4814], ["C", 0.5, 0.8333, 0.4814], ["C", 0.5, 0.3333, 0.4814], ["C", 0.6667, 0.6667, 0.4814], ["C", 0.8333, 0.0, 0.4814], ["C", 0.6667, 0.1667, 0.4814], ["C", 0.8333, 0.5, 0.4814], ["C", 0.0, 0.8333, 0.4814], ["C", 0.0, 0.3333, 0.4814], ["Si", 0.1667, 0.6667, 0.4396], ["Si", 0.3333, 0.0, 0.4396], ["Si", 0.1667, 0.1667, 0.4396], ["Si", 0.3333, 0.5, 0.4396], ["Si", 0.5, 0.8333, 0.4396], ["Si", 0.5, 0.3333, 0.4396], ["Si", 0.6667, 0.6667, 0.4396], ["Si", 0.8333, 0.0, 0.4396], ["Si", 0.6667, 0.1667, 0.4396], ["Si", 0.8333, 0.5, 0.4396], ["Si", 0.0, 0.8333, 0.4396], ["Si", 0.0, 0.3333, 0.4396], ["C", 1.0, 0.5, 0.4258], ["C", 0.1667, 0.8333, 0.4258], ["C", 0.0, 0.0, 0.4258], ["C", 0.1667, 0.3333, 0.4258], ["C", 0.3333, 0.6667, 0.4258], ["C", 0.3333, 0.1667, 0.4258], ["C", 0.5, 0.5, 0.4258], ["C", 0.6667, 0.8333, 0.4258], ["C", 0.5, 1.0, 0.4258], ["C", 0.6667, 0.3333, 0.4258], ["C", 0.8333, 0.6667, 0.4258], ["C", 0.8333, 0.1667, 0.4258], ["Si", 1.0, 0.5, 0.3839], ["Si", 0.1667, 0.8333, 0.3839], ["Si", 0.0, 0.0, 0.3839], ["Si", 0.1667, 0.3333, 0.3839], ["Si", 0.3333, 0.6667, 0.3839], ["Si", 0.3333, 0.1667, 0.3839], ["Si", 0.5, 0.5, 0.3839], ["Si", 0.6667, 0.8333, 0.3839], ["Si", 0.5, 1.0, 0.3839], ["Si", 0.6667, 0.3333, 0.3839], ["Si", 0.8333, 0.6667, 0.3839], ["Si", 0.8333, 0.1667, 0.3839], ["C", 0.1667, 0.6667, 0.3699], ["C", 0.3333, 0.0, 0.3699], ["C", 0.1667, 0.1667, 0.3699], ["C", 0.3333, 0.5, 0.3699], ["C", 0.5, 0.8333, 0.3699], ["C", 0.5, 0.3333, 0.3699], ["C", 0.6667, 0.6667, 0.3699], ["C", 0.8333, 0.0, 0.3699], ["C", 0.6667, 0.1667, 0.3699], ["C", 0.8333, 0.5, 0.3699], ["C", 0.0, 0.8333, 0.3699], ["C", 0.0, 0.3333, 0.3699], ["H", 0.1667, 0.6667, 0.3462], ["H", 0.3333, 0.0, 0.3462], ["H", 0.1667, 0.1667, 0.3462], ["H", 0.3333, 0.5, 0.3462], ["H", 0.5, 0.8333, 0.3462], ["H", 0.5, 0.3333, 0.3462], ["H", 0.6667, 0.6667, 0.3462], ["H", 0.8333, 0.0, 0.3462], ["H", 0.6667, 0.1667, 0.3462], ["H", 0.8333, 0.5, 0.3462], ["H", 0.0, 0.8333, 0.3462], ["H", 0.0, 0.3333, 0.3462], ["Si", 0.9988, 0.5011, 0.0002], ["Si", 0.1717, 0.8345, 0.9984], ["Si", 0.9989, 0.0031, 0.9977], ["Si", 0.1657, 0.3357, 0.0022], ["Si", 0.3313, 0.6657, 0.0012], ["Si", 0.3319, 0.1749, 0.9984], ["Si", 0.4954, 0.4993, 0.0005], ["Si", 0.6649, 0.8333, 0.008], ["Si", 0.5, 0.0012, 0.0001], ["Si", 0.6635, 0.3296, 0.0008], ["Si", 0.8316, 0.6647, 0.9983], ["Si", 0.8324, 0.1646, 0.9989], ["C", 0.166, 0.6677, 0.0144], ["C", 0.334, 0.0058, 0.0125], ["C", 0.1636, 0.1658, 0.014], ["C", 0.333, 0.5023, 0.0154], ["C", 0.4985, 0.8339, 0.015], ["C", 0.499, 0.3351, 0.0141], ["C", 0.6652, 0.6657, 0.0133], ["C", 0.8333, 0.9996, 0.0141], ["C", 0.6673, 0.1643, 0.0138], ["C", 0.8308, 0.4997, 0.0136], ["C", 0.0011, 0.8346, 0.0108], ["C", 0.9965, 0.3322, 0.0137], ["Si", 0.1662, 0.6667, 0.0559], ["Si", 0.3333, 0.0018, 0.0551], ["Si", 0.1663, 0.1658, 0.0556], ["Si", 0.333, 0.5003, 0.0565], ["Si", 0.4993, 0.8336, 0.057], ["Si", 0.4992, 0.333, 0.0558], ["Si", 0.6664, 0.6655, 0.0564], ["Si", 0.8343, 0.0009, 0.0565], ["Si", 0.6669, 0.1663, 0.0557], ["Si", 0.8331, 0.5002, 0.0555], ["Si", 0.001, 0.8338, 0.0545], ["Si", 0.999, 0.3332, 0.0557], ["C", 0.1667, 0.5, 0.0696], ["C", 0.3333, 0.8333, 0.0696], ["C", 0.1667, 1.0, 0.0696], ["C", 0.3333, 0.3333, 0.0696], ["C", 0.5, 0.6667, 0.0696], ["C", 0.5, 0.1667, 0.0696], ["C", 0.6667, 0.5, 0.0696], ["C", 0.8333, 0.8333, 0.0696], ["C", 0.6667, 1.0, 0.0696], ["C", 0.8333, 0.3333, 0.0696], ["C", 0.0, 0.6667, 0.0696], ["C", 0.0, 0.1667, 0.0696], ["Si", 0.1667, 0.5, 0.1115], ["Si", 0.3333, 0.8333, 0.1115], ["Si", 0.1667, 1.0, 0.1115], ["Si", 0.3333, 0.3333, 0.1115], ["Si", 0.5, 0.6667, 0.1115], ["Si", 0.5, 0.1667, 0.1115], ["Si", 0.6667, 0.5, 0.1115], ["Si", 0.8333, 0.8333, 0.1115], ["Si", 0.6667, 1.0, 0.1115], ["Si", 0.8333, 0.3333, 0.1115], ["Si", 0.0, 0.6667, 0.1115], ["Si", 0.0, 0.1667, 0.1115], ["C", 0.1667, 0.6667, 0.1255], ["C", 0.3333, 0.0, 0.1255], ["C", 0.1667, 0.1667, 0.1255], ["C", 0.3333, 0.5, 0.1255], ["C", 0.5, 0.8333, 0.1255], ["C", 0.5, 0.3333, 0.1255], ["C", 0.6667, 0.6667, 0.1255], ["C", 0.8333, 0.0, 0.1255], ["C", 0.6667, 0.1667, 0.1255], ["C", 0.8333, 0.5, 0.1255], ["C", 0.0, 0.8333, 0.1255], ["C", 0.0, 0.3333, 0.1255], ["Si", 0.1667, 0.6667, 0.1673], ["Si", 0.3333, 0.0, 0.1673], ["Si", 0.1667, 0.1667, 0.1673], ["Si", 0.3333, 0.5, 0.1673], ["Si", 0.5, 0.8333, 0.1673], ["Si", 0.5, 0.3333, 0.1673], ["Si", 0.6667, 0.6667, 0.1673], ["Si", 0.8333, 0.0, 0.1673], ["Si", 0.6667, 0.1667, 0.1673], ["Si", 0.8333, 0.5, 0.1673], ["Si", 0.0, 0.8333, 0.1673], ["Si", 0.0, 0.3333, 0.1673], ["C", 1.0, 0.5, 0.1811], ["C", 0.1667, 0.8333, 0.1811], ["C", 0.0, 0.0, 0.1811], ["C", 0.1667, 0.3333, 0.1811], ["C", 0.3333, 0.6667, 0.1811], ["C", 0.3333, 0.1667, 0.1811], ["C", 0.5, 0.5, 0.1811], ["C", 0.6667, 0.8333, 0.1811], ["C", 0.5, 1.0, 0.1811], ["C", 0.6667, 0.3333, 0.1811], ["C", 0.8333, 0.6667, 0.1811], ["C", 0.8333, 0.1667, 0.1811], ["Si", 1.0, 0.5, 0.223], ["Si", 0.1667, 0.8333, 0.223], ["Si", 0.0, 0.0, 0.223], ["Si", 0.1667, 0.3333, 0.223], ["Si", 0.3333, 0.6667, 0.223], ["Si", 0.3333, 0.1667, 0.223], ["Si", 0.5, 0.5, 0.223], ["Si", 0.6667, 0.8333, 0.223], ["Si", 0.5, 1.0, 0.223], ["Si", 0.6667, 0.3333, 0.223], ["Si", 0.8333, 0.6667, 0.223], ["Si", 0.8333, 0.1667, 0.223], ["C", 0.1667, 0.6667, 0.237], ["C", 0.3333, 0.0, 0.237], ["C", 0.1667, 0.1667, 0.237], ["C", 0.3333, 0.5, 0.237], ["C", 0.5, 0.8333, 0.237], ["C", 0.5, 0.3333, 0.237], ["C", 0.6667, 0.6667, 0.237], ["C", 0.8333, 0.0, 0.237], ["C", 0.6667, 0.1667, 0.237], ["C", 0.8333, 0.5, 0.237], ["C", 0.0, 0.8333, 0.237], ["C", 0.0, 0.3333, 0.237], ["H", 0.1667, 0.6667, 0.2607], ["H", 0.3333, 0.0, 0.2607], ["H", 0.1667, 0.1667, 0.2607], ["H", 0.3333, 0.5, 0.2607], ["H", 0.5, 0.8333, 0.2607], ["H", 0.5, 0.3333, 0.2607], ["H", 0.6667, 0.6667, 0.2607], ["H", 0.8333, 0.0, 0.2607], ["H", 0.6667, 0.1667, 0.2607], ["H", 0.8333, 0.5, 0.2607], ["H", 0.0, 0.8333, 0.2607], ["H", 0.0, 0.3333, 0.2607], ["O", 0.8561, 0.1824, 0.6428], ["Ti", 0.603, 0.8605, 0.7786], ["O", 0.2095, 0.4778, 0.7471], ["O", 0.3409, 0.6832, 0.6421], ["O", 0.9717, 0.8781, 0.8876], ["O", 0.9423, 0.6196, 0.9189], ["O", 0.4524, 0.7152, 0.7583], ["Si", 0.6669, 0.3124, 0.9302], ["O", 0.9873, 0.6957, 0.689], ["Si", 0.9065, 0.3224, 0.6651], ["O", 0.5768, 0.0244, 0.7654], ["O", 0.9851, 0.0187, 0.962], ["Si", 0.9109, 0.0865, 0.9386], ["O", 0.9834, 0.4696, 0.6447], ["O", 0.1145, 0.4949, 0.915], ["O", 0.7696, 0.633, 0.7456], ["O", 0.8682, 0.0116, 0.8595], ["Si", 0.808, 0.8726, 0.8874], ["O", 0.2369, 0.1718, 0.7698], ["Si", 0.0715, 0.8497, 0.8653], ["O", 0.3341, 0.149, 0.6425], ["O", 0.5239, 0.0398, 0.6989], ["O", 0.5166, 0.2653, 0.7058], ["Si", 0.326, 0.3564, 0.9497], ["O", 0.9633, 0.9749, 0.8071], ["Si", 0.0608, 0.3852, 0.8381], ["O", 0.3648, 0.8217, 0.9152], ["O", 0.933, 0.3959, 0.7782], ["O", 0.6762, 0.8696, 0.6442], ["O", 0.7484, 0.7237, 0.9111], ["O", 0.7414, 0.2385, 0.7363], ["Si", 0.3382, 0.827, 0.8795], ["O", 0.3163, 0.0132, 0.7417], ["O", 0.1855, 0.3489, 0.9667], ["O", 0.4752, 0.5248, 0.8486], ["O", 0.9309, 0.4209, 0.8451], ["O", 0.4288, 0.9953, 0.8695], ["O", 0.5056, 0.7833, 0.6911], ["O", 0.7774, 0.0484, 0.7027], ["O", 0.705, 0.2638, 0.8078], ["O", 0.0287, 0.2167, 0.9188], ["Ti", 0.5639, 0.2073, 0.6718], ["Si", 0.1928, 0.0945, 0.6648], ["O", 0.6476, 0.3004, 0.9659], ["O", 0.4281, 0.2926, 0.8151], ["O", 0.1683, 0.7819, 0.8775], ["Ti", 0.6169, 0.4696, 0.7278], ["O", 0.4555, 0.271, 0.87], ["Si", 0.3825, 0.5455, 0.7516], ["O", 0.6866, 0.4567, 0.8409], ["O", 0.3288, 0.2105, 0.9624], ["O", 0.4871, 0.9724, 0.9645], ["O", 0.6278, 0.3329, 0.6402], ["O", 0.1613, 0.8182, 0.6422], ["Si", 0.8427, 0.8081, 0.7374], ["Si", 0.7577, 0.3519, 0.8389], ["O", 0.8251, 0.8057, 0.7009], ["O", 0.9787, 0.7597, 0.8355], ["Si", 0.2932, 0.3971, 0.6645], ["Si", 0.3476, 0.8297, 0.9495], ["O", 0.5298, 0.0248, 0.6448], ["Si", 0.5182, 0.1638, 0.8784], ["O", 0.4739, 0.4901, 0.9646], ["O", 0.0451, 0.0265, 0.6446], ["O", 0.5392, 0.1719, 0.9145], ["O", 0.3939, 0.4533, 0.7794], ["O", 0.4773, 0.5164, 0.7266], ["O", 0.1623, 0.3477, 0.6405], ["Si", 0.5167, 0.6976, 0.8481], ["O", 0.9935, 0.2286, 0.8201], ["Ti", 0.7657, 0.1942, 0.7784], ["O", 0.9828, 0.3159, 0.6962], ["Ti", 0.0824, 0.3755, 0.7767], ["O", 0.0004, 0.5062, 0.9648], ["O", 0.6613, 0.4563, 0.9219], ["O", 0.7528, 0.2832, 0.6797], ["O", 0.3007, 0.3857, 0.9159], ["O", 0.5263, 0.3099, 0.7593], ["O", 0.2403, 0.2452, 0.6824], ["Si", 0.177, 0.0021, 0.759], ["O", 0.8278, 0.3395, 0.9228], ["O", 0.1901, 0.9739, 0.6868], ["O", 0.3423, 0.6875, 0.9654], ["O", 0.0177, 0.9192, 0.7433], ["O", 0.2924, 0.5161, 0.6863], ["Si", 0.1477, 0.8077, 0.6779], ["O", 0.5521, 0.7617, 0.8144], ["Si", 0.145, 0.3668, 0.9036], ["Ti", 0.6324, 0.9561, 0.6759], ["O", 0.8111, 0.6556, 0.9632], ["O", 0.7018, 0.5254, 0.6912], ["O", 0.6526, 0.7835, 0.8694], ["O", 0.8289, 0.6918, 0.645], ["O", 0.137, 0.3721, 0.8682], ["Si", 0.8631, 0.2024, 0.7209], ["O", 0.7557, 0.0341, 0.8032], ["O", 0.1568, 0.9081, 0.7887], ["O", 0.938, 0.1931, 0.7522], ["O", 0.8346, 0.1446, 0.9633], ["O", 0.1712, 0.9989, 0.8454], ["Si", 0.9747, 0.4927, 0.929], ["O", 0.7479, 0.8599, 0.7566], ["O", 0.1693, 0.481, 0.8121], ["O", 0.8001, 0.9715, 0.9158], ["O", 0.6791, 0.2308, 0.8646], ["O", 0.2477, 0.7476, 0.6909], ["Si", 0.3977, 0.3032, 0.7805], ["Si", 0.5103, 0.3942, 0.8437], ["Si", 0.3449, 0.6829, 0.678], ["O", 0.3858, 0.7236, 0.8623], ["Si", 0.0674, 0.9122, 0.8168], ["O", 0.4441, 0.464, 0.6447], ["Ti", 0.5105, 0.1154, 0.7341], ["Si", 0.8876, 0.0514, 0.8252], ["O", 0.2036, 0.8328, 0.9627], ["Si", 0.8313, 0.6805, 0.681], ["Si", 0.7925, 0.6223, 0.927]]}, "structure_after_r2scan": {"lattice_angstrom": [[9.228, 5.328, 0.0], [-9.228, 5.328, 0.0], [0.0, 0.0, 45.155]], "sites_fractional": [["Si", 0.9964, 0.4942, 0.6077], ["Si", 0.1652, 0.8289, 0.6064], ["Si", 0.0079, 0.0049, 0.6081], ["Si", 0.1659, 0.3363, 0.6044], ["Si", 0.3348, 0.6699, 0.6062], ["Si", 0.3347, 0.1636, 0.6055], ["Si", 0.4887, 0.4927, 0.6084], ["Si", 0.6682, 0.838, 0.6082], ["Si", 0.5064, 0.0036, 0.6079], ["Si", 0.6616, 0.3337, 0.6053], ["Si", 0.8306, 0.6695, 0.6089], ["Si", 0.8374, 0.1683, 0.6061], ["C", 0.1636, 0.6623, 0.5934], ["C", 0.3349, 0.9968, 0.5933], ["C", 0.1698, 0.1691, 0.5925], ["C", 0.3328, 0.5029, 0.5922], ["C", 0.5022, 0.8364, 0.5931], ["C", 0.4958, 0.3331, 0.5919], ["C", 0.6611, 0.6644, 0.5955], ["C", 0.8381, 0.001, 0.5939], ["C", 0.6697, 0.169, 0.5927], ["C", 0.833, 0.5027, 0.5944], ["C", 0.9995, 0.8341, 0.5939], ["C", 0.9993, 0.3335, 0.5917], ["Si", 0.1656, 0.6651, 0.5514], ["Si", 0.334, 0.9991, 0.5513], ["Si", 0.1671, 0.1668, 0.551], ["Si", 0.3338, 0.5008, 0.5509], ["Si", 0.5006, 0.8342, 0.5514], ["Si", 0.4987, 0.3336, 0.5508], ["Si", 0.6649, 0.6657, 0.5523], ["Si", 0.8345, 1.0, 0.5517], ["Si", 0.6671, 0.1666, 0.5512], ["Si", 0.8337, 0.501, 0.5518], ["Si", 0.9994, 0.8334, 0.5517], ["Si", 0.9997, 0.3336, 0.5506], ["C", 0.1667, 0.5, 0.5373], ["C", 0.3333, 0.8333, 0.5373], ["C", 0.1667, 1.0, 0.5373], ["C", 0.3333, 0.3333, 0.5373], ["C", 0.5, 0.6667, 0.5373], ["C", 0.5, 0.1667, 0.5373], ["C", 0.6667, 0.5, 0.5373], ["C", 0.8333, 0.8333, 0.5373], ["C", 0.6667, 1.0, 0.5373], ["C", 0.8333, 0.3333, 0.5373], ["C", 0.0, 0.6667, 0.5373], ["C", 0.0, 0.1667, 0.5373], ["Si", 0.1667, 0.5, 0.4954], ["Si", 0.3333, 0.8333, 0.4954], ["Si", 0.1667, 1.0, 0.4954], ["Si", 0.3333, 0.3333, 0.4954], ["Si", 0.5, 0.6667, 0.4954], ["Si", 0.5, 0.1667, 0.4954], ["Si", 0.6667, 0.5, 0.4954], ["Si", 0.8333, 0.8333, 0.4954], ["Si", 0.6667, 1.0, 0.4954], ["Si", 0.8333, 0.3333, 0.4954], ["Si", 0.0, 0.6667, 0.4954], ["Si", 0.0, 0.1667, 0.4954], ["C", 0.1667, 0.6667, 0.4814], ["C", 0.3333, 0.0, 0.4814], ["C", 0.1667, 0.1667, 0.4814], ["C", 0.3333, 0.5, 0.4814], ["C", 0.5, 0.8333, 0.4814], ["C", 0.5, 0.3333, 0.4814], ["C", 0.6667, 0.6667, 0.4814], ["C", 0.8333, 0.0, 0.4814], ["C", 0.6667, 0.1667, 0.4814], ["C", 0.8333, 0.5, 0.4814], ["C", 0.0, 0.8333, 0.4814], ["C", 0.0, 0.3333, 0.4814], ["Si", 0.1667, 0.6667, 0.4396], ["Si", 0.3333, 0.0, 0.4396], ["Si", 0.1667, 0.1667, 0.4396], ["Si", 0.3333, 0.5, 0.4396], ["Si", 0.5, 0.8333, 0.4396], ["Si", 0.5, 0.3333, 0.4396], ["Si", 0.6667, 0.6667, 0.4396], ["Si", 0.8333, 0.0, 0.4396], ["Si", 0.6667, 0.1667, 0.4396], ["Si", 0.8333, 0.5, 0.4396], ["Si", 0.0, 0.8333, 0.4396], ["Si", 0.0, 0.3333, 0.4396], ["C", 1.0, 0.5, 0.4258], ["C", 0.1667, 0.8333, 0.4258], ["C", 0.0, 0.0, 0.4258], ["C", 0.1667, 0.3333, 0.4258], ["C", 0.3333, 0.6667, 0.4258], ["C", 0.3333, 0.1667, 0.4258], ["C", 0.5, 0.5, 0.4258], ["C", 0.6667, 0.8333, 0.4258], ["C", 0.5, 1.0, 0.4258], ["C", 0.6667, 0.3333, 0.4258], ["C", 0.8333, 0.6667, 0.4258], ["C", 0.8333, 0.1667, 0.4258], ["Si", 1.0, 0.5, 0.3839], ["Si", 0.1667, 0.8333, 0.3839], ["Si", 0.0, 0.0, 0.3839], ["Si", 0.1667, 0.3333, 0.3839], ["Si", 0.3333, 0.6667, 0.3839], ["Si", 0.3333, 0.1667, 0.3839], ["Si", 0.5, 0.5, 0.3839], ["Si", 0.6667, 0.8333, 0.3839], ["Si", 0.5, 1.0, 0.3839], ["Si", 0.6667, 0.3333, 0.3839], ["Si", 0.8333, 0.6667, 0.3839], ["Si", 0.8333, 0.1667, 0.3839], ["C", 0.1667, 0.6667, 0.3699], ["C", 0.3333, 0.0, 0.3699], ["C", 0.1667, 0.1667, 0.3699], ["C", 0.3333, 0.5, 0.3699], ["C", 0.5, 0.8333, 0.3699], ["C", 0.5, 0.3333, 0.3699], ["C", 0.6667, 0.6667, 0.3699], ["C", 0.8333, 0.0, 0.3699], ["C", 0.6667, 0.1667, 0.3699], ["C", 0.8333, 0.5, 0.3699], ["C", 0.0, 0.8333, 0.3699], ["C", 0.0, 0.3333, 0.3699], ["H", 0.1667, 0.6667, 0.3462], ["H", 0.3333, 0.0, 0.3462], ["H", 0.1667, 0.1667, 0.3462], ["H", 0.3333, 0.5, 0.3462], ["H", 0.5, 0.8333, 0.3462], ["H", 0.5, 0.3333, 0.3462], ["H", 0.6667, 0.6667, 0.3462], ["H", 0.8333, 0.0, 0.3462], ["H", 0.6667, 0.1667, 0.3462], ["H", 0.8333, 0.5, 0.3462], ["H", 0.0, 0.8333, 0.3462], ["H", 0.0, 0.3333, 0.3462], ["Si", 0.9999, 0.4994, 0.9998], ["Si", 0.1721, 0.8327, 0.998], ["Si", 0.9994, 0.0011, 0.9976], ["Si", 0.1669, 0.3345, 0.0017], ["Si", 0.3319, 0.6641, 0.0011], ["Si", 0.3328, 0.1731, 0.9982], ["Si", 0.4964, 0.4978, 0.0001], ["Si", 0.6656, 0.8325, 0.0075], ["Si", 0.5005, 1.0, 0.9998], ["Si", 0.6647, 0.3285, 0.0002], ["Si", 0.8326, 0.6626, 0.9981], ["Si", 0.8332, 0.1631, 0.9985], ["C", 0.1661, 0.666, 0.0143], ["C", 0.3342, 0.0042, 0.0124], ["C", 0.1642, 0.1647, 0.0137], ["C", 0.3338, 0.501, 0.0152], ["C", 0.4992, 0.8328, 0.015], ["C", 0.5005, 0.3338, 0.0139], ["C", 0.6662, 0.6648, 0.013], ["C", 0.834, 0.9985, 0.014], ["C", 0.668, 0.1633, 0.0135], ["C", 0.832, 0.498, 0.0134], ["C", 0.0016, 0.833, 0.0106], ["C", 0.9977, 0.3311, 0.0134], ["Si", 0.166, 0.6662, 0.0556], ["Si", 0.3333, 0.0017, 0.0549], ["Si", 0.1663, 0.1655, 0.0554], ["Si", 0.3331, 0.5, 0.0562], ["Si", 0.4995, 0.8334, 0.0568], ["Si", 0.4994, 0.3328, 0.0555], ["Si", 0.6663, 0.6654, 0.0562], ["Si", 0.8341, 0.0005, 0.0564], ["Si", 0.667, 0.166, 0.0554], ["Si", 0.8334, 0.4997, 0.0553], ["Si", 0.0012, 0.8334, 0.0543], ["Si", 0.9991, 0.3329, 0.0554], ["C", 0.1667, 0.5, 0.0696], ["C", 0.3333, 0.8333, 0.0696], ["C", 0.1667, 1.0, 0.0696], ["C", 0.3333, 0.3333, 0.0696], ["C", 0.5, 0.6667, 0.0696], ["C", 0.5, 0.1667, 0.0696], ["C", 0.6667, 0.5, 0.0696], ["C", 0.8333, 0.8333, 0.0696], ["C", 0.6667, 1.0, 0.0696], ["C", 0.8333, 0.3333, 0.0696], ["C", 0.0, 0.6667, 0.0696], ["C", 0.0, 0.1667, 0.0696], ["Si", 0.1667, 0.5, 0.1115], ["Si", 0.3333, 0.8333, 0.1115], ["Si", 0.1667, 1.0, 0.1115], ["Si", 0.3333, 0.3333, 0.1115], ["Si", 0.5, 0.6667, 0.1115], ["Si", 0.5, 0.1667, 0.1115], ["Si", 0.6667, 0.5, 0.1115], ["Si", 0.8333, 0.8333, 0.1115], ["Si", 0.6667, 1.0, 0.1115], ["Si", 0.8333, 0.3333, 0.1115], ["Si", 0.0, 0.6667, 0.1115], ["Si", 0.0, 0.1667, 0.1115], ["C", 0.1667, 0.6667, 0.1255], ["C", 0.3333, 0.0, 0.1255], ["C", 0.1667, 0.1667, 0.1255], ["C", 0.3333, 0.5, 0.1255], ["C", 0.5, 0.8333, 0.1255], ["C", 0.5, 0.3333, 0.1255], ["C", 0.6667, 0.6667, 0.1255], ["C", 0.8333, 0.0, 0.1255], ["C", 0.6667, 0.1667, 0.1255], ["C", 0.8333, 0.5, 0.1255], ["C", 0.0, 0.8333, 0.1255], ["C", 0.0, 0.3333, 0.1255], ["Si", 0.1667, 0.6667, 0.1673], ["Si", 0.3333, 0.0, 0.1673], ["Si", 0.1667, 0.1667, 0.1673], ["Si", 0.3333, 0.5, 0.1673], ["Si", 0.5, 0.8333, 0.1673], ["Si", 0.5, 0.3333, 0.1673], ["Si", 0.6667, 0.6667, 0.1673], ["Si", 0.8333, 0.0, 0.1673], ["Si", 0.6667, 0.1667, 0.1673], ["Si", 0.8333, 0.5, 0.1673], ["Si", 0.0, 0.8333, 0.1673], ["Si", 0.0, 0.3333, 0.1673], ["C", 1.0, 0.5, 0.1811], ["C", 0.1667, 0.8333, 0.1811], ["C", 0.0, 0.0, 0.1811], ["C", 0.1667, 0.3333, 0.1811], ["C", 0.3333, 0.6667, 0.1811], ["C", 0.3333, 0.1667, 0.1811], ["C", 0.5, 0.5, 0.1811], ["C", 0.6667, 0.8333, 0.1811], ["C", 0.5, 1.0, 0.1811], ["C", 0.6667, 0.3333, 0.1811], ["C", 0.8333, 0.6667, 0.1811], ["C", 0.8333, 0.1667, 0.1811], ["Si", 1.0, 0.5, 0.223], ["Si", 0.1667, 0.8333, 0.223], ["Si", 0.0, 0.0, 0.223], ["Si", 0.1667, 0.3333, 0.223], ["Si", 0.3333, 0.6667, 0.223], ["Si", 0.3333, 0.1667, 0.223], ["Si", 0.5, 0.5, 0.223], ["Si", 0.6667, 0.8333, 0.223], ["Si", 0.5, 1.0, 0.223], ["Si", 0.6667, 0.3333, 0.223], ["Si", 0.8333, 0.6667, 0.223], ["Si", 0.8333, 0.1667, 0.223], ["C", 0.1667, 0.6667, 0.237], ["C", 0.3333, 0.0, 0.237], ["C", 0.1667, 0.1667, 0.237], ["C", 0.3333, 0.5, 0.237], ["C", 0.5, 0.8333, 0.237], ["C", 0.5, 0.3333, 0.237], ["C", 0.6667, 0.6667, 0.237], ["C", 0.8333, 0.0, 0.237], ["C", 0.6667, 0.1667, 0.237], ["C", 0.8333, 0.5, 0.237], ["C", 0.0, 0.8333, 0.237], ["C", 0.0, 0.3333, 0.237], ["H", 0.1667, 0.6667, 0.2607], ["H", 0.3333, 0.0, 0.2607], ["H", 0.1667, 0.1667, 0.2607], ["H", 0.3333, 0.5, 0.2607], ["H", 0.5, 0.8333, 0.2607], ["H", 0.5, 0.3333, 0.2607], ["H", 0.6667, 0.6667, 0.2607], ["H", 0.8333, 0.0, 0.2607], ["H", 0.6667, 0.1667, 0.2607], ["H", 0.8333, 0.5, 0.2607], ["H", 0.0, 0.8333, 0.2607], ["H", 0.0, 0.3333, 0.2607], ["O", 0.8554, 0.18, 0.6424], ["Ti", 0.6054, 0.8492, 0.7781], ["O", 0.2101, 0.4698, 0.7459], ["O", 0.3419, 0.6812, 0.6419], ["O", 0.98, 0.8738, 0.8868], ["O", 0.9482, 0.6163, 0.9186], ["O", 0.4576, 0.7013, 0.7578], ["Si", 0.6711, 0.3094, 0.9297], ["O", 0.9856, 0.6869, 0.688], ["Si", 0.9074, 0.3191, 0.6648], ["O", 0.5814, 0.0119, 0.7646], ["O", 0.9847, 0.0135, 0.9618], ["Si", 0.912, 0.082, 0.9383], ["O", 0.9824, 0.4659, 0.6444], ["O", 0.1172, 0.4891, 0.914], ["O", 0.7693, 0.6195, 0.745], ["O", 0.8749, 0.0049, 0.8587], ["Si", 0.8163, 0.869, 0.8869], ["O", 0.2371, 0.1501, 0.7705], ["Si", 0.0758, 0.8384, 0.8648], ["O", 0.3311, 0.1447, 0.6421], ["O", 0.5283, 0.0339, 0.6985], ["O", 0.5157, 0.254, 0.7058], ["Si", 0.3284, 0.353, 0.9494], ["O", 0.9657, 0.9592, 0.8065], ["Si", 0.0666, 0.3736, 0.8374], ["O", 0.3663, 0.8169, 0.9152], ["O", 0.9373, 0.3838, 0.7777], ["O", 0.6769, 0.8666, 0.6436], ["O", 0.7591, 0.7251, 0.9117], ["O", 0.745, 0.2287, 0.7361], ["Si", 0.3437, 0.8188, 0.8793], ["O", 0.3165, 0.9956, 0.741], ["O", 0.1885, 0.3469, 0.9662], ["O", 0.4827, 0.5165, 0.8479], ["O", 0.9342, 0.4054, 0.844], ["O", 0.4333, 0.9868, 0.8693], ["O", 0.5066, 0.7778, 0.6906], ["O", 0.783, 0.0423, 0.7017], ["O", 0.707, 0.2514, 0.807], ["O", 0.0321, 0.2118, 0.9188], ["Ti", 0.5663, 0.2009, 0.6714], ["Si", 0.1913, 0.091, 0.6646], ["O", 0.6505, 0.3, 0.9653], ["O", 0.4341, 0.2847, 0.8145], ["O", 0.1732, 0.7701, 0.8764], ["Ti", 0.6166, 0.4568, 0.7271], ["O", 0.4609, 0.2616, 0.8694], ["Si", 0.3822, 0.5317, 0.7507], ["O", 0.6924, 0.4459, 0.8401], ["O", 0.33, 0.2069, 0.9622], ["O", 0.4875, 0.9702, 0.9642], ["O", 0.6273, 0.3251, 0.64], ["O", 0.16, 0.8144, 0.642], ["Si", 0.8429, 0.7946, 0.7371], ["Si", 0.7613, 0.3391, 0.8381], ["O", 0.8216, 0.7941, 0.7007], ["O", 0.9785, 0.7442, 0.8357], ["Si", 0.2934, 0.3938, 0.6644], ["Si", 0.3483, 0.8269, 0.9494], ["O", 0.5302, 0.021, 0.6445], ["Si", 0.5239, 0.1553, 0.8781], ["O", 0.4755, 0.4873, 0.9641], ["O", 0.0443, 0.0244, 0.6443], ["O", 0.5448, 0.1674, 0.9142], ["O", 0.3844, 0.432, 0.7779], ["O", 0.4753, 0.5014, 0.7254], ["O", 0.1627, 0.3454, 0.6404], ["Si", 0.5239, 0.6891, 0.8479], ["O", 0.0048, 0.218, 0.8192], ["Ti", 0.771, 0.1836, 0.7777], ["O", 0.9845, 0.3104, 0.6955], ["Ti", 0.0888, 0.366, 0.7761], ["O", 0.0045, 0.5021, 0.9644], ["O", 0.667, 0.4536, 0.9206], ["O", 0.7549, 0.2806, 0.6799], ["O", 0.3042, 0.3805, 0.9154], ["O", 0.524, 0.2935, 0.7588], ["O", 0.2405, 0.242, 0.6822], ["Si", 0.1772, 0.9823, 0.7587], ["O", 0.8318, 0.3357, 0.9223], ["O", 0.1866, 0.9688, 0.6864], ["O", 0.343, 0.6852, 0.9653], ["O", 0.0191, 0.9021, 0.7424], ["O", 0.2917, 0.5128, 0.6859], ["Si", 0.1459, 0.8033, 0.6776], ["O", 0.5554, 0.7523, 0.8143], ["Si", 0.1483, 0.3605, 0.9032], ["Ti", 0.6342, 0.9506, 0.6754], ["O", 0.8132, 0.6485, 0.963], ["O", 0.6991, 0.514, 0.6903], ["O", 0.6635, 0.7737, 0.8684], ["O", 0.8259, 0.6859, 0.6447], ["O", 0.1411, 0.3608, 0.8678], ["Si", 0.8674, 0.1947, 0.7201], ["O", 0.7637, 0.0256, 0.8024], ["O", 0.1523, 0.883, 0.7878], ["O", 0.9435, 0.1842, 0.7512], ["O", 0.8357, 0.141, 0.9628], ["O", 0.1758, 0.9829, 0.8438], ["Si", 0.979, 0.4882, 0.9286], ["O", 0.7512, 0.8504, 0.7561], ["O", 0.1746, 0.4723, 0.8116], ["O", 0.8044, 0.9696, 0.9147], ["O", 0.6838, 0.2195, 0.8641], ["O", 0.249, 0.746, 0.6903], ["Si", 0.3962, 0.2864, 0.7802], ["Si", 0.5168, 0.3852, 0.8431], ["Si", 0.345, 0.6795, 0.6777], ["O", 0.3947, 0.7161, 0.8629], ["Si", 0.0673, 0.8935, 0.816], ["O", 0.4434, 0.4606, 0.6443], ["Ti", 0.5115, 0.1051, 0.7341], ["Si", 0.8947, 0.0412, 0.8243], ["O", 0.2044, 0.8308, 0.9623], ["Si", 0.8287, 0.6705, 0.6805], ["Si", 0.7983, 0.6187, 0.9268]]}, "definitions": "The barrier for holes is the channel's valence edge less the insulator's, and that for electrons is the insulator's conduction edge less the channel's. By our own rule, the glass's valence edge passes over one filled level for every 20 anions, which in oxides usually puts it 0.2 to 0.7 eV under the highest, and with nitrogen can put it further. Its conduction edge passes over up to as many empty levels that are spread over fewer than ten atoms.", "run_times": ["r²SCAN and HSE06 on the channel's crystal (8 atoms): 8 s on 16 vCPUs (Intel Xeon).", "melt, quench and vibrations of the glass with PET-MAD, 6 runs (120 atoms): 1,881 to 2,859 s each on 4 vCPUs (AMD EPYC).", "r²SCAN relaxation of the glass in the DFT code, 6 runs (120 atoms): 203 to 392 s each on 16 vCPUs (AMD EPYC).", "levels of the glass in the DFT code, once with HSE06 and twice with dielectric-dependent PBE0, 6 runs (120 atoms): 291 to 526 s each on 16 vCPUs (AMD EPYC, Intel Xeon).", "melt and quench of the insulator on the channel with PET-MAD, 10 runs (285 atoms): 1,170 to 2,251 s each on 16 vCPUs (AMD EPYC).", "r²SCAN relaxation of the stack in the DFT code, 10 runs (381 atoms): 179 to 262 s each on 16 vCPUs (AMD EPYC, Intel Xeon)."]}